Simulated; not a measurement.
{"formula": "CrTa2F12", "space_group": "P-1", "property": "magnetic ordering temperature, exchange couplings and magnons", "method": {"name": "r²SCAN+U+rVV10 (U = 1 eV on Cr) fit to collinear orders' energies, with a classical Monte Carlo", "program": "The DFT code and UppASD 6.0.2", "known_error": "On oxides and fluorides with a U it was mostly too low, and came within a quarter of the measured ordering temperature for 7 of 9 in our first test but only 1 of 11 in a second, where it gave 0.1 to 2 times the measured one, and it was far too high for a ferromagnetic iodide."}, "notes": ["These values belong to the calculated collinear order, which may well not be the real one, and another order would have others.", "The couplings are from the energies of collinear orders, with the relaxed crystal held. 14 runs were made, in cells of up to 30 atoms. The k-meshes have 24 to 30 points.", "The model leaves out anisotropy, which can hold a collinear order against a small gain.", "The Curie–Weiss temperature is much rougher than an ordering temperature, and can have the wrong sign where couplings compete.", "A coupling's neighbours are the number of such pairs that an atom of its first site has, on average.", "With the same couplings, quantum spins S would have mean-field and Curie–Weiss temperatures (S + 1)/S times as large as these classical ones.", "With a U the couplings and magnons may still be too strong. Classical spins order too low, which can hide that in the temperature.", "The values leave out spin–orbit coupling.", "The remaining notes are on the crystal's structure and ground state.", "In our tests on five chlorides and bromides, the gap in r²SCAN with a U was up to 1.5 eV too narrow. We have tested no fluoride, whose gap may be several eV too narrow.", "r²SCAN+U+rVV10 can choose the wrong magnetic order, or give one to a crystal that really has none."], "caution": "Some of these results are doubtful; see the notes after them.", "values": {"curie_temperature_K": null, "mean_field_temperature_K": null, "curie_weiss_temperature_K": 0.35, "model_keeps_the_order": false, "magnon_bandwidth_meV": null, "mean_spins_with_what_they_induce_μB": {"Cr": 4.0}, "chief_couplings": [{"pair": "Cr–Cr", "distance_Å": 4.98, "neighbours": 2, "J_meV": 0.05}, {"pair": "Cr–Cr", "distance_Å": 5.41, "neighbours": 2, "J_meV": -0.03}, {"pair": "Cr–Cr", "distance_Å": 5.44, "neighbours": 2, "J_meV": 0.03}, {"pair": "Cr–Cr", "distance_Å": 8.77, "neighbours": 2, "J_meV": 0.0}, {"pair": "Cr–Cr", "distance_Å": 9.11, "neighbours": 2, "J_meV": 0.0}, {"pair": "Cr–Cr", "distance_Å": 9.31, "neighbours": 2, "J_meV": 0.0}]}, "structure": {"cell": {"a": 4.976, "b": 5.408, "c": 8.774, "alpha": 75.84, "beta": 87.84, "gamma": 63.07}, "sites": [["Cr", "1a", 0, 0, 0], ["Ta", "2i", 0.2239, 0.5175, 0.7232], ["F", "2i", 0.1891, 0.2595, 0.9237], ["F", "2i", 0.191, 0.2542, 0.2793], ["F", "2i", 0.1922, 0.2688, 0.6215], ["F", "2i", 0.2532, 0.7405, 0.8675], ["F", "2i", 0.2884, 0.746, 0.5475], ["F", "2i", 0.3514, 0.7116, 0.2144]], "relaxed_in": "r²SCAN+U+rVV10 (U = 1 eV on Cr)", "starting_structure": "a guess, made by putting other elements into another crystal's structure, and relaxing or resizing it with learned potentials"}, "ground_state": {"method": "r²SCAN+U+rVV10", "program": "dft", "energy_above_hull_meV_per_atom": 0, "magnetic_order": "ferromagnetic", "kind_of_order_is_decided_in_this_method": false}, "notes_on_the_results": {"notes": ["They are fitted to E = −Σ J e·e over pairs of unit vectors, so a positive J favours parallel spins. There are 6 couplings, out to 9.3 Å, which take in those of longer bonds. The fit has no separate term for 2 bonds within that reach. The fit misses the energies by 0.00 meV per spin, where those energies span 0.16 meV per spin.", "All of one atom's couplings add up to: Cr +0.09 meV.", "Cooled in UppASD, the model ends in a spiral or canted state, 0.01 meV per spin below this order. That gain is 20.8% of the cooled state's energy. In that state the Cr–Cr pairs at 5.41 Å that are parallel in this order have a mean cosine of −0.50, and the Cr–Cr pairs at 5.44 Å that are parallel in this order have a mean cosine of 0.00.", "In a classical Monte Carlo (UppASD) the cooled state orders at 0.12 K, against 0.44 K in mean field. Since that state isn't the collinear order that was calculated, neither of its temperatures is given as a value. In one direction its order has next to no stiffness, since its layers or chains are hardly coupled or since couplings cancel, and a lone layer or chain of such spins never quite orders. So the Monte Carlo's figure is only an estimate: the temperature at which the order spreads across the finite sample that was simulated, or across one of its layers. Whether and where the real crystal orders would depend on its anisotropy and on quantum fluctuations, which are left out.", "The remaining notes are on the crystal's structure and ground state.", "The lowest calculated mixture of competing phases rests on the fitted energy of Cr, with which that metal's compounds are usually off by 0.1 eV for each of its atoms, and seldom by over 0.3. Alloys and other metal-rich compounds of Cr are left out in r²SCAN+U+rVV10, and one of them might lower the mixture.", "The magnetic order is undecided, since the lowest states are too close to rank with confidence."]}, "run_times": {"this_property": ["r²SCAN+U+rVV10 single point, 14 runs (30 atoms, spin-polarised): from 13 s to 22 s (both of those: 24 k-points) on 16 vCPUs (AMD EPYC), summing to 3.7 min.", "UppASD, classical Heisenberg Monte Carlo temperature scan with the model's ground state (1 spin and 6 couplings per cell, supercells of some thousands of spins): 29 s on 16 vCPUs (AMD EPYC).", "Together these used 67 vCPU-minutes."]}}